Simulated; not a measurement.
{"formula": "Sr2LaSbO6", "space_group": "Fm-3m", "property": "effective masses", "method": {"name": "r²SCAN without spin–orbit coupling or phonons, as the bare bands' conductivity masses, averaged over each edge's carriers at 300 K", "program": "The DFT code and BoltzTraP2 26.3.1", "known_error": "In our tests against HSE06 with spin–orbit coupling, r²SCAN's mean masses were 8% off for the electrons of 12 semiconductors and 13% off for the holes of nine, which were mostly too light."}, "notes": ["The distance to the next band is the least at one k-point, among the states within 0.1 eV of the edge.", "The remaining notes are on the crystal's structure and ground state.", "The gap in r²SCAN is typically 20 to 30% too narrow, by our tests."], "caution": "The crystal's structure or ground state is in some doubt; see the notes after the results.", "values": {"electron_mass_mₑ": 0.39, "electron_density_of_states_mass_mₑ": 0.38, "effective_density_of_conduction_states_at_300_K_per_cm3": 6e+18, "conduction_bottom_at": "Γ", "distance_to_the_next_conduction_band_eV": 0.94, "hole_mass_mₑ": 2.3, "hole_density_of_states_mass_mₑ": 7.2, "effective_density_of_valence_states_at_300_K_per_cm3": 4.8e+20, "valence_top_at": "Γ", "distance_to_the_next_valence_band_eV": 0.0}, "structure": {"cell": {"a": 8.568}, "sites": [["Sr", "8c", 0.25, 0.25, 0.25], ["La", "4a", 0, 0, 0], ["Sb", "4b", 0.5, 0.5, 0.5], ["O", "24e", 0.2699, 0, 0]], "relaxed_in": "r²SCAN", "starting_structure": "a calculated one from the Materials Project"}, "ground_state": {"method": "r²SCAN", "program": "dft", "energy_above_hull_meV_per_atom": 104, "magnetic_order": "none"}, "notes_on_the_results": {"notes": ["Three bands meet at the valence top, to within 5 meV.", "The remaining notes are on the crystal's structure and ground state.", "The crystal lies 104 meV per atom above another structure of this formula, one from the Materials Project in space group P2_1/c."]}, "run_times": {"this_property": ["r²SCAN single point with band energies, 3 runs (10 atoms, 4×4×4 k-mesh): from 6 s (bands at 10 k-points) to 31 s (bands at 111 k-points) on 4 vCPUs (Intel Xeon), summing to 46 s.", "r²SCAN single point with band energies, 3 runs (10 atoms, 4×4×4 k-mesh): from 4 s (bands at 154 k-points) to 9 s (bands at 320 k-points) on 16 vCPUs (Intel Xeon), summing to 20 s.", "BoltzTraP2, band interpolation and Boltzmann transport (10 atoms, 5 bands, 267 irreducible k-points): 14 s on 4 vCPUs (AMD EPYC).", "Together these used 9.3 vCPU-minutes."]}}